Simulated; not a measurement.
{"formula": "NaNbO3", "space_group": "R3c", "property": "refractive index and optical absorption", "method": {"name": "r²SCAN by independent particles, moved to HSE06's gap, without excitons, local fields, phonons or spin–orbit coupling", "program": "dft", "known_error": "In our tests on 54 crystals with direct gaps over 1.2 eV, it missed the refractive index measured below the gap by 3% on average, while Abbe numbers were about a quarter too high, and absorption near the edge was often only half the measured."}, "notes": ["The onsets share the error of HSE06's gap. In our tests on 35 oxides of early transition metals to which it gave over 4 eV, HSE06's gap was always wider than the measured one, mostly an edge of absorption, by 1.0 eV on average.", "The remaining notes are on the crystal's structure and ground state.", "In a wide-gap oxide of Ti, V, Nb, Ta, Mo or W, the gap in r²SCAN is typically 0 to 15% below the measured edge of absorption, by our tests."], "structure": {"cell": {"a": 5.488, "c": 13.77}, "sites": [["Na", "6a", 0, 0, 0], ["Nb", "6a", 0, 0, 0.2396], ["O", "18b", 0.0988, 0.3366, 0.3066]], "relaxed_in": "r²SCAN", "starting_structure": "a measured one from the Crystallography Open Database"}, "values": {"refractive_index_at_long_wavelengths": 2.12, "electronic_permittivity": 4.51, "refractive_index_at_589_nm": 2.19, "refractive_index_at_589_nm_by_polarisation": {"across c": 2.22, "along c": 2.13}, "birefringence_at_long_wavelengths": 0.089, "birefringence_at_589_nm": 0.099, "abbe_number": 23, "onset_of_direct_absorption_at_1_per_μm_eV": 4.57, "onset_above_band_gap_eV": 0.27, "onset_of_direct_absorption_at_10_per_μm_eV": 5.06, "direct_absorption_at_589_nm_per_μm": 0, "efficiency_of_an_ideal_solar_cell_0.5_μm_thick_by_direct_absorption_percent": 0.0}, "ground_state": {"method": "r²SCAN", "program": "dft", "energy_above_hull_meV_per_atom": 0, "magnetic_order": "none"}, "notes_on_the_results": {"notes": ["Every transition is moved up by 0.97 eV, which makes the least direct gap 4.30 eV, as in HSE06. That is also its band gap.", "The transition across r²SCAN's least direct gap, at Γ, is weak: its Kane energy 2|p|²/m is 0.07 eV, as a mean over polarisations (0.10 across c and 0.00 along c). Several states lie at each end, and the Kane energy is summed over those at one end. The first transition at that point whose mean Kane energy is 1 eV or more lies 0.85 eV higher.", "Some polarisation reaches 1 per μm at 4.44 eV, and at 4.74 eV all of them do, a spread of 0.31 eV. By axis, it is first reached at 4.44 eV across c and 4.74 eV along c.", "Up to 11 eV, the mean ε₂, smoothed, has peaks of 8.5 at 5.8 eV, 8.8 at 6.7 eV and 4.6 at 9.9 eV."]}, "run_times": {"this_property": ["HSE06 single point with band energies (10 atoms, 50 k-points, bands at 2 k-points): 13 s on 16 vCPUs (AMD EPYC).", "r²SCAN single point with independent-particle optics, 2 runs (10 atoms, 5×5×5 k-mesh): 9 s (1 k-point for the optics, 26 empty bands) and 4.6 min (38 empty bands) on 4 vCPUs (AMD EPYC).", "Together these used 22 vCPU-minutes."]}}